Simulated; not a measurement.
{"formula": "Ag2NiScF7", "space_group": "Imm2", "property": "lattice thermal conductivity", "of": {"temperature_K": 300}, "method": {"name": "harmonic phonons by finite displacements in r²SCAN+U", "program": "Our DFT code for the forces and phonopy 4.13 for the interpolation, with our own scripts for the force constants and sums", "known_error": "In our tests of r²SCAN, 11 of 136 crystals with a measured structure had an imaginary mode, and in 7 crystals whose lowest mode was at 20i to 73i cm⁻¹, VASP's lay within 9 cm⁻¹ of it."}, "notes": ["Wavevectors q are in the reciprocal axes of the conventional cell. After ≡ comes the shortest equivalent one.", "The remaining notes are on the crystal's structure and ground state.", "In our tests on five chlorides and bromides, the gap in r²SCAN with a U was up to 1.5 eV too narrow. We have tested no fluoride, whose gap may be several eV too narrow.", "r²SCAN+U can choose the wrong magnetic order, or give one to a crystal that really has none."], "values": {"conductivity_W_per_m_K": null}, "structure": {"cell": {"a": 7.432, "b": 10.525, "c": 7.778}, "sites": [["Ag", "4c", 0.2421, 0, 0], ["Ag", "4d", 0, 0.2658, 0.2105], ["Ni", "4c", 0.2481, 0, 0.4618], ["Sc", "4d", 0, 0.2481, 0.7148], ["F", "2a", 0, 0, 0.371], ["F", "2b", 0, 0.5, 0.0482], ["F", "4d", 0, 0.1545, 0.944], ["F", "4d", 0, 0.3487, 0.4907], ["F", "8e", 0.1978, 0.1325, 0.6392], ["F", "8e", 0.1999, 0.3666, 0.7848]], "relaxed_in": "r²SCAN+U (U = 2.4 eV on Ni)", "starting_structure": "a calculated one from the Materials Cloud three-dimensional crystals database, as copied in the data set Massive Atomic Diversity"}, "ground_state": {"method": "r²SCAN+U", "program": "our DFT code", "energy_above_hull_meV_per_atom": 14, "magnetic_order": "antiferromagnetic"}, "notes_on_the_results": {"notes": ["No conductivity was calculated, since the Boltzmann equation needs every phonon to be real.", "There are imaginary modes at 1 of the 5 wavevectors that were calculated. The lowest calculated mode is 27i cm⁻¹ at the zone-boundary point q = (0, 0, 1) ≡ (0, 1, 0). It has 71% of its kinetic energy on Ag and 26% on F, and moves the atoms mostly along b. So the crystal would distort at 0 K, unless zero-point motion prevents it. Heat can make such a structure stable, which harmonic phonons can't show."]}, "run_times": {"this_property": ["Our DFT code, r²SCAN+U single point, 170 runs (spin-polarised): from 57 s (22 atoms, 128 k-points) to 6.4 min (44 atoms, 64 k-points) on 16 vCPUs, summing to 7.0 h.", "Our DFT code, PBEsol+U single point (22 atoms, 3×3×3 k-mesh, spin-polarised): 32 s on 4 vCPUs (AMD EPYC).", "Our DFT code, PBEsol+U single point (22 atoms, 5×5×5 k-mesh, spin-polarised): 35 s on 16 vCPUs (AMD EPYC).", "Our DFT code, PBEsol+U relaxation (22 atoms, 3×3×3 k-mesh, spin-polarised, 5 steps): 19 s on 16 vCPUs (AMD EPYC).", "Our DFT code, PBEsol+U single point with band energies, 2 runs (22 atoms, 5×5×5 k-mesh, spin-polarised): 42 s (bands at 15 k-points) and 51 s (bands at 78 k-points) on 16 vCPUs (AMD EPYC).", "Our DFT code, PBEsol+U DFPT permittivity and Born charges with their ground state (22 atoms, 48 k-points, 96-point k-mesh for the field's response in a reduced basis, spin-polarised): 6.5 min on 16 vCPUs (AMD EPYC).", "phonopy, phonon spectrum and thermal properties from given force constants (22 atoms): 7 s on 4 vCPUs (AMD EPYC).", "phonopy, phonon density of states from given force constants (22 atoms): 3 s on 4 vCPUs (AMD EPYC).", "Together these used 115 vCPU-hours."]}}